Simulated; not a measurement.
{"material": "PtTe₂ on HfSe₂", "family": "stacked monolayers of transition-metal dichalcogenides", "design": {"first": "HfSe2", "second": "PtTe2"}, "what": "The band offsets of one monolayer on another. The barrier for an electron is the second sheet's conduction edge less the first's, and for a hole the first's valence edge less the second's. Where a sheet's two faces are of different elements, the one named last faces the other sheet. A polar sheet's free structure may be given either way up. No sheet's stability was tested. Structures are Cartesian, in Å.", "method": "Each free sheet is relaxed in r²SCAN+rVV10 within its structure type, after a rough relaxation in PBEsol. Its band edges against the vacuum are HSE06's, with r²SCAN's shift by spin–orbit coupling. A slightly strained common cell, relaxed in r²SCAN+rVV10, adds the dipole that joining makes. It stands for a twisted or incommensurate stack, on which the spacing and binding depend. The sheets' mixing of states and screening of each other are left out, as are excitons, and an alloy is one ordered cell. All is in VASP, without spin polarisation.", "check_against_measurements": {"summary": "Five measured barriers for electrons, all between dichalcogenides of Mo, W or Pt, were missed by 0.07 eV on average, and the difference between two that share a sheet by 0.13 eV, against 0.29 for predicting no change. Three are differences of excitons' energies that neglect their binding, so are probably too small (Baranowski 2017, Catanzaro 2023, Zhao 2024), one is converted from a valence offset (Li 2021, with Goryca 2019's gaps), and the only one from tunnelling spectra was missed by 0.26 eV (Zhang 2025). No polar sheet, no sheet of Zr, Hf or Pd, and no gap or binding energy was checked.", "properties": {"barrier for electrons": {"bar": "missed, with only five measured junctions and four independent changes, where it asks for six of each (their error in a change was 0.13 eV, against 0.29 for predicting none)", "least_change_taken_as_resolved": "0.3 eV"}}, "failed": {"barrier for holes": "an error in a change of 1.12 eV, against a bar of 0.35 and 1.07 for predicting no change, mostly through three doubtful measurements among nine"}}, "caution": "Some of these results are doubtful; see the notes after them.", "first": {"name": "HfSe2", "formula": "HfSe2", "structure_type": "octahedra, like CdI₂", "edges_against_the_facing_vacuum_eV": {"r2SCAN": {"valence": -5.887, "conduction": -4.928}, "HSE06": {"valence": -6.115, "conduction": -4.794}, "HSE06_with_spin_orbit_shift": {"valence": -5.924, "conduction": -4.792}}, "edges_in_this_cell's_zone": ["Γ", "M"], "gap_eV": 1.132, "least_direct_gap_eV": 2.052, "vacuum_rise_from_far_to_facing_side_eV": -0.0, "before_relaxing": {"symbols": ["Se", "Hf", "Se"], "cell": [[3.861, 0.0, 0.0], [-1.9305, 3.343724, 0.0], [0.0, 0.0, 17.046895]], "positions": [[-0.0, 2.229149, 7.0], [0.0, 0.0, 8.523448], [1.9305, 1.114575, 10.046895]]}, "relaxed": {"symbols": ["Se", "Hf", "Se"], "cell": [[3.752469, 0.0, 0.0], [-1.876235, 3.249734, 0.0], [0.0, 0.0, 17.114778]], "positions": [[-0.0, 2.166489, 7.0], [-0.0, 0.0, 8.557389], [1.876235, 1.083245, 10.114778]]}}, "second": {"name": "PtTe2", "formula": "PtTe2", "structure_type": "octahedra, like CdI₂", "edges_against_the_facing_vacuum_eV": {"r2SCAN": {"valence": -4.886, "conduction": -4.085}, "HSE06": {"valence": -4.987, "conduction": -3.945}, "HSE06_with_spin_orbit_shift": {"valence": -4.587, "conduction": -3.94}}, "edges_in_this_cell's_zone": ["Γ", "0.79 Å⁻¹ from Γ"], "gap_eV": 0.646, "least_direct_gap_eV": 1.376, "vacuum_rise_from_far_to_facing_side_eV": 0.0, "before_relaxing": {"symbols": ["Te", "Pt", "Te"], "cell": [[3.9182, 0.0, 0.0], [-1.9591, 3.393261, 0.0], [0.0, 0.0, 17.092035]], "positions": [[0.0, 2.262174, 7.0], [0.0, 0.0, 8.546017], [1.9591, 1.131087, 10.092035]]}, "relaxed": {"symbols": ["Te", "Pt", "Te"], "cell": [[3.96068, 0.0, 0.0], [-1.98034, 3.43005, 0.0], [0.0, 0.0, 16.809308]], "positions": [[-0.0, 2.2867, 7.0], [-0.0, 0.0, 8.404654], [1.98034, 1.14335, 9.809308]]}}, "alignment": "type III, with the conduction edge of HfSe₂ 0.06 eV below the valence edge of PtTe₂", "barriers_from_first_into_second_eV": {"electron": 0.701, "hole": -1.187}, "stack": {"principal_strains": [[0.0071, 0.0071], [-0.0069, -0.0069]], "spacing_A": 3.566, "rigid_binding_meV_per_A2": 14.45, "rise_of_second_sheet_by_the_dipole_eV": -0.15, "before_relaxing": {"symbols": ["Se", "Hf", "Se", "Se", "Hf", "Se", "Se", "Hf", "Se", "Se", "Hf", "Se", "Se", "Hf", "Se", "Se", "Hf", "Se", "Se", "Hf", "Se", "Se", "Hf", "Se", "Se", "Hf", "Se", "Se", "Hf", "Se", "Se", "Hf", "Se", "Se", "Hf", "Se", "Se", "Hf", "Se", "Te", "Pt", "Te", "Te", "Pt", "Te", "Te", "Pt", "Te", "Te", "Pt", "Te", "Te", "Pt", "Te", "Te", "Pt", "Te", "Te", "Pt", "Te", "Te", "Pt", "Te", "Te", "Pt", "Te", "Te", "Pt", "Te", "Te", "Pt", "Te", "Te", "Pt", "Te"], "cell": [[13.625293, 0.0, 0.0], [-6.812647, 11.799849, 0.0], [0.0, 0.0, 23.353086]], "positions": [[-1.57215, 9.379367, 7.0], [-3.144298, 10.892169, 8.557389], [-3.668348, 8.774246, 10.114778], [2.096198, 8.471687, 7.0], [0.52405, 9.984488, 8.557389], [-0.0, 7.866565, 10.114778], [5.764546, 7.564006, 7.0], [4.192398, 9.076807, 8.557389], [3.668348, 6.958885, 10.114778], [9.432895, 6.656325, 7.0], [7.860746, 8.169126, 8.557389], [7.336696, 6.051204, 10.114778], [-0.52405, 5.748645, 7.0], [-2.096199, 7.261446, 8.557389], [-2.620249, 5.143523, 10.114778], [3.144298, 4.840964, 7.0], [1.572149, 6.353765, 8.557389], [1.048099, 4.235843, 10.114778], [6.812646, 3.933283, 7.0], [5.240497, 5.446084, 8.557389], [4.716447, 3.328162, 10.114778], [10.480994, 3.025602, 7.0], [8.908845, 4.538404, 8.557389], [8.384795, 2.420481, 10.114778], [0.524049, 2.117922, 7.0], [-1.048099, 3.630723, 8.557389], [12.053143, 1.5128, 10.114778], [4.192397, 1.210241, 7.0], [2.620249, 2.723042, 8.557389], [2.096199, 0.60512, 10.114778], [7.860745, 0.30256, 7.0], [6.288597, 1.815361, 8.557389], [-1.0481, 11.497288, 10.114778], [4.716447, 11.194729, 7.0], [9.956945, 0.907681, 8.557389], [2.620248, 10.589608, 10.114778], [-5.240498, 10.287048, 7.0], [0.0, 0.0, 8.557389], [6.288596, 9.681927, 10.114778], [9.393529, 0.17, 16.353086], [10.52897, 2.136642, 14.948432], [8.258087, 2.136642, 13.543778], [5.987205, 6.069925, 16.353086], [7.122646, 8.036566, 14.948432], [4.851764, 8.036566, 13.543778], [5.987205, 2.136642, 16.353086], [7.122646, 4.103283, 14.948432], [4.851764, 4.103283, 13.543778], [-0.825441, 10.003208, 16.353086], [7.122646, 0.17, 14.948432], [4.851764, 0.17, 13.543778], [2.580882, 8.036566, 16.353086], [3.716323, 10.003208, 14.948432], [1.445441, 10.003208, 13.543778], [2.580882, 4.103283, 16.353086], [3.716323, 6.069925, 14.948432], [1.445441, 6.069925, 13.543778], [2.580882, 0.17, 16.353086], [3.716323, 2.136642, 14.948432], [1.445441, 2.136642, 13.543778], [-0.825441, 6.069925, 16.353086], [0.31, 8.036566, 14.948432], [-1.960882, 8.036566, 13.543778], [-0.825441, 2.136642, 16.353086], [0.31, 4.103283, 14.948432], [-1.960882, 4.103283, 13.543778], [5.987205, 10.003208, 16.353086], [0.31, 0.17, 14.948432], [11.664411, 0.17, 13.543778], [-4.231764, 8.036566, 16.353086], [-3.096323, 10.003208, 14.948432], [-5.367205, 10.003208, 13.543778], [9.393529, 4.103283, 16.353086], [-3.096323, 6.069925, 14.948432], [8.258087, 6.069925, 13.543778]]}, "relaxed": {"symbols": ["Se", "Hf", "Se", "Se", "Hf", "Se", "Se", "Hf", "Se", "Se", "Hf", "Se", "Se", "Hf", "Se", "Se", "Hf", "Se", "Se", "Hf", "Se", "Se", "Hf", "Se", "Se", "Hf", "Se", "Se", "Hf", "Se", "Se", "Hf", "Se", "Se", "Hf", "Se", "Se", "Hf", "Se", "Te", "Pt", "Te", "Te", "Pt", "Te", "Te", "Pt", "Te", "Te", "Pt", "Te", "Te", "Pt", "Te", "Te", "Pt", "Te", "Te", "Pt", "Te", "Te", "Pt", "Te", "Te", "Pt", "Te", "Te", "Pt", "Te", "Te", "Pt", "Te", "Te", "Pt", "Te"], "cell": [[13.625293, 0.0, 0.0], [-6.812647, 11.799849, 0.0], [0.0, 0.0, 23.503213]], "positions": [[-1.57259, 9.378261, 7.002585], [-3.144948, 10.892678, 8.548769], [-3.669738, 8.774502, 10.102709], [2.096518, 8.471877, 7.002907], [0.523103, 9.984894, 8.547556], [0.001304, 7.867035, 10.103287], [5.763266, 7.564734, 7.002567], [4.192675, 9.077212, 8.54864], [3.666396, 6.956535, 10.100849], [9.431707, 6.657192, 7.002457], [7.861018, 8.169032, 8.549127], [7.331354, 6.051188, 10.090888], [-0.523658, 5.74877, 7.003128], [-2.096561, 7.260933, 8.547944], [-2.623195, 5.147948, 10.096279], [3.143503, 4.840455, 7.003002], [1.572509, 6.353941, 8.547617], [1.047005, 4.234485, 10.102632], [6.81164, 3.933568, 7.0], [5.241214, 5.446272, 8.547456], [4.715178, 3.322993, 10.088332], [10.482113, 3.026761, 7.0023], [8.908987, 4.537844, 8.547397], [8.385788, 2.422611, 10.082266], [0.524441, 2.117854, 7.002251], [-1.048123, 3.629654, 8.547838], [12.054732, 1.516665, 10.098557], [4.192087, 1.208362, 7.002125], [2.620434, 2.723222, 8.548335], [2.097352, 0.601951, 10.101701], [7.861742, 0.302061, 7.002162], [6.288481, 1.815802, 8.547273], [-1.043518, 11.49479, 10.093224], [4.71749, 11.195039, 7.00182], [9.956356, 0.907212, 8.547941], [2.624813, 10.59171, 10.097534], [-5.240604, 10.286735, 7.002012], [-0.00013, -0.000251, 8.55007], [6.287514, 9.682707, 10.103667], [9.392796, 0.169249, 16.500988], [10.531041, 2.135992, 15.081479], [8.256737, 2.133414, 13.674983], [5.98667, 6.070473, 16.500977], [7.123308, 8.03759, 15.079612], [4.852621, 8.037295, 13.660118], [5.98673, 2.136837, 16.500835], [7.12342, 4.104153, 15.082573], [4.851121, 4.109612, 13.669649], [-0.825726, 10.002053, 16.502029], [7.122358, 0.168788, 15.082235], [4.84644, 0.1725, 13.6662], [2.579653, 8.036424, 16.502731], [3.717028, 10.003243, 15.080217], [1.440584, 9.999201, 13.662883], [2.580347, 4.104632, 16.502111], [3.716458, 6.071455, 15.081542], [1.444803, 6.071967, 13.658758], [2.580819, 0.170366, 16.50018], [3.716057, 2.136824, 15.0811], [1.442891, 2.140032, 13.659636], [-0.824627, 6.070016, 16.503213], [0.310257, 8.036155, 15.081538], [-1.959114, 8.035655, 13.659363], [-0.825141, 2.137304, 16.500941], [0.311448, 4.103296, 15.081009], [-1.957479, 4.100249, 13.663836], [5.986638, 10.003075, 16.500072], [0.311027, 0.169763, 15.078557], [11.662545, 0.164976, 13.661343], [-4.230941, 8.036144, 16.500867], [-3.096607, 10.002579, 15.079793], [-5.366404, 10.004223, 13.657644], [9.394385, 4.103376, 16.50115], [-3.094635, 6.070011, 15.081512], [8.264805, 6.070709, 13.667713]]}}, "notes_on_the_results": {"warnings": ["Whatever its alignment is said to be, the junction has next to no gap, by HSE06's or r²SCAN's edges or at the k-points of the strained stack. Electrons can then cross between the sheets, which the stack's coarse k-mesh counts badly, so the dipole, the barriers and the type of alignment are unreliable."]}, "run_times": ["r²SCAN+rVV10 relaxation of a free sheet in VASP, on 9×9 k-points (3 atoms): 416 s on 16 vCPUs (AMD EPYC).", "r²SCAN and HSE06 bands of a free sheet in VASP, on 12×12 k-points, 2 runs (3 atoms): 106 to 158 s each on 16 vCPUs (Intel Xeon).", "r²SCAN bands of a free sheet with spin–orbit coupling in VASP, on 24×24 k-points, 2 runs (3 atoms): 163 to 241 s each on 16 vCPUs (AMD EPYC, Intel Xeon).", "r²SCAN+rVV10 relaxation of a free sheet in VASP, on 8×8 k-points (3 atoms): 242 s on 16 vCPUs (AMD EPYC).", "r²SCAN+rVV10 search for the stack's spacing in VASP, on 2×2 k-points (75 atoms): 1,887 s on 60 vCPUs (Intel Xeon).", "r²SCAN+rVV10 relaxation of the stack in VASP, on 2×2 k-points (75 atoms): 1,131 s on 60 vCPUs (Intel Xeon).", "r²SCAN+rVV10 energy and dipole of the stack in VASP, on 2×2 k-points (75 atoms): 1,107 s on 60 vCPUs (AMD EPYC).", "r²SCAN+rVV10 energy and dipole of the stack's lower sheet in VASP, on 2×2 k-points (39 atoms): 865 s on 60 vCPUs (AMD EPYC).", "r²SCAN+rVV10 energy and dipole of the stack's upper sheet in VASP, on 2×2 k-points (36 atoms): 515 s on 60 vCPUs (AMD EPYC)."]}